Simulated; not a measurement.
{"formula": "ZnMnO2", "space_group": "Pna2_1", "property": "dielectric response", "method": {"name": "r²SCAN+U (U = 1.7 eV on Mn) finite displacements for the vibrations and the Born charges, by forces and Berry phases, and HSE06 perturbation theory for the electronic permittivity, at 0 K, in its magnetic order", "program": "dft", "known_error": "In our tests of this method on magnetic insulators in which HSE06 gave a value, most of them with a U, the electronic permittivity was typically 5% from the measured one (12 crystals, whose mean errors reached 10%), and the static one typically 7% (15, many measured at room temperature, whose mean errors reached 21%)."}, "notes": ["Perturbation theory here doesn't take r²SCAN with spin, so the electronic permittivity is HSE06's, on the same structure.", "The indices and the reflectance, at normal incidence, hold well below the gap and above the vibrations, and the polarisability is by Clausius and Mossotti's relation. A single permittivity is a mean over directions, and the single index and the reflectance follow from the mean electronic permittivity. The principal indices are listed lowest first, and the birefringence is their spread.", "Tensors have x along a and y in the plane of a and b, and a Born tensor is that of the atom at its site's listed position, with a row for each direction of the field. An element's sites are numbered in the structure's order.", "The listed frequencies are harmonic, at Γ and transverse, with each degenerate set given once. Stability away from Γ wasn't calculated.", "The static permittivity is for a cell that keeps its shape, so it leaves out any part from a piezoelectric strain.", "The remaining notes are on the crystal's structure and ground state.", "In our tests on oxides of divalent Mn or Ni, the gap in r²SCAN with a U was mostly too narrow, by up to 1.8 eV.", "r²SCAN+U can choose the wrong magnetic order, or give one to a crystal that really has none."], "caution": "Some of these results are doubtful; see the notes after them.", "structure": {"cell": {"a": 5.697, "b": 6.635, "c": 5.319}, "sites": [["Zn", "4a", 0.0792, 0.1253, 0], ["Mn", "4a", 0.0839, 0.6244, 0.0004], ["O", "4a", 0.0765, 0.1184, 0.6285], ["O", "4a", 0.0907, 0.6318, 0.613]], "relaxed_in": "r²SCAN+U (U = 1.7 eV on Mn)", "starting_structure": "a calculated one from the Alexandria database"}, "values": {"static_permittivity": 8.42, "electronic_permittivity": 3.84, "ionic_permittivity": 4.57, "refractive_index": 1.96, "principal_refractive_indices": [1.954, 1.959, 1.969], "birefringence": 0.016, "reflectance_below_the_gap": 0.105, "electronic_polarisability_Å3_per_formula_unit": 5.84, "static_permittivity_tensor": [[8.11, 0, 0], [0, 8.18, 0], [0, 0, 8.96]], "electronic_permittivity_tensor": [[3.84, 0, 0], [0, 3.82, 0], [0, 0, 3.88]], "born_charges_e": [{"site": "Zn", "mean": 2.09, "tensor": [[2.08, -0.02, 0], [0.01, 2.08, 0.01], [-0.01, -0.02, 2.11]]}, {"site": "Mn", "mean": 2.1, "tensor": [[2.04, 0.02, -0.01], [-0.05, 2.1, -0.02], [0.03, 0.05, 2.16]]}, {"site": "O1", "mean": -2.09, "tensor": [[-2.06, 0, 0.01], [0, -2.08, 0.01], [0.02, 0, -2.12]]}, {"site": "O2", "mean": -2.1, "tensor": [[-2.05, -0.02, 0.01], [-0.01, -2.09, 0], [0, 0.01, -2.15]]}], "infrared_active_frequencies_cm-1": [82, 89, 112, 116, 118, 128, 158, 161, 162, 163, 219, 243, 245, 255, 258, 373, 393, 395, 415, 415, 420, 432, 439, 447, 454, 470, 473, 475, 494, 500, 509, 526, 532], "permittivity_that_each_adds": [0.0, 0.0, 0.0, 0.0, 0.0, 0.0, 0.0, 0.0, 0.0, 0.0, 0.0, 0.0, 0.0, 0.0, 0.0, 1.68, 1.41, 1.44, 0.0, 0.0, 0.0, 0.0, 0.01, 0.0, 0.0, 0.0, 0.0, 0.0, 0.0, 0.0, 0.0, 0.0, 0.0], "other_optical_frequencies_cm-1": [86, 113, 124, 155, 217, 228, 408, 417, 430, 470, 505, 533], "highest_polar_longitudinal_frequency_cm-1": 578}, "ground_state": {"method": "r²SCAN+U", "program": "dft", "energy_above_hull_meV_per_atom": 9, "magnetic_order": "antiferromagnetic"}, "notes_on_the_results": {"notes": ["Of the 4.57 that the ions add to the mean permittivity, 1.68 comes from the vibration at 373 cm⁻¹ (kinetic energy 79% O and 13% Mn), 1.44 from that at 395 cm⁻¹ (79% O and 12% Mn) and 1.41 from that at 393 cm⁻¹ (79% O and 13% Mn). The polar vibrations' mean frequency, weighted by what each adds and taken over inverse squares, is 386 cm⁻¹.", "The lowest optical vibration's kinetic energy is 42% Zn, 41% Mn and 17% O, and the highest one's 94% O.", "Where the gap without exact exchange is narrow or closed, as it is here, HSE06's electronic permittivity can be far off.", "For comparison, the crystal was relaxed again and calculated wholly in PBEsol, with a U of 3.9 eV on Mn. Its volume there is the same. Its gap on the k-mesh is then 0.96 eV. That gives a mean electronic permittivity of 4.85 and a static one of 9.54, with the lowest vibration at 81 cm⁻¹. That relaxation, and any run in PBEsol with phonons or Berry phases, count in this record's times, but not in its values."]}, "run_times": {"this_property": ["r²SCAN+U finite-difference Γ-point phonons with their ground state (16 atoms, 120 k-points, spin-polarised): 13 min on 16 vCPUs (Intel Xeon).", "r²SCAN+U single point with Berry-phase polarisation, 25 runs (16 atoms, 294 k-points, spin-polarised): 25 to 94 s each on 16 vCPUs, summing to 20 min.", "HSE06 single point (16 atoms, 48 k-points, spin-polarised): 63 s on 16 vCPUs (AMD EPYC).", "HSE06 DFPT permittivity and Born charges with their ground state (16 atoms, 48 k-points, further k-points of its own for the field's response, spin-polarised): 11 min on 32 vCPUs (AMD EPYC).", "PBEsol+U single point (16 atoms, 48 k-points, spin-polarised): 34 s on 4 vCPUs (Intel Xeon).", "PBEsol+U single point, 2 runs (16 atoms, spin-polarised): 15 s (200 k-points) and 17 s (256 k-points) on 16 vCPUs (AMD EPYC).", "PBEsol+U relaxation (16 atoms, 96 k-points, spin-polarised, 4 steps): 24 s on 16 vCPUs (Intel Xeon).", "PBEsol+U single point with band energies, 2 runs (16 atoms, 200 k-points, spin-polarised): 15 s (bands at 6 k-points) and 60 s (bands at 198 k-points) on 16 vCPUs.", "PBEsol+U DFPT Γ-point phonons, permittivity and Born charges with their ground state (16 atoms, 120 k-points, further k-points of its own for the field's response, spin-polarised): 4.0 min on 16 vCPUs (Intel Xeon).", "Together these used 17 vCPU-hours."]}}